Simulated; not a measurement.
{"formula": "Sc6BiAs3P2", "space_group": "C2/m", "property": "band gap", "method": {"name": "HSE06, without phonons or spin–orbit coupling, but for the values that name the coupling", "program": "dft", "known_error": "In our tests HSE06 closed several narrow gaps, of up to 0.3 eV, and an optical one of 0.75 eV. A zero can also be false where the real crystal has a lower symmetry."}, "structure": {"cell": {"a": 16.956, "b": 3.885, "c": 7.84, "beta": 102.9}, "sites": [["Sc", "4i", 0.1703, 0, 0.58], ["Sc", "4i", 0.1759, 0, 0.0961], ["Sc", "4i", 0.4955, 0, 0.7281], ["Bi", "2a", 0, 0, 0], ["As", "2c", 0, 0, 0.5], ["As", "4i", 0.3363, 0, 0.1683], ["P", "4i", 0.3315, 0, 0.6633]], "relaxed_in": "r²SCAN", "starting_structure": "a calculated one from the Alexandria database"}, "values": {"band_gap_eV": 0.0, "band_gap_with_spin_orbit_eV": 0.0}, "ground_state": {"method": "r²SCAN", "program": "dft", "energy_above_hull_meV_per_atom": 47, "band_gap_eV": 0.0, "band_gap_with_spin_orbit_eV": 0.0, "magnetic_order": "none"}, "notes_on_the_results": {"notes": ["When HSE06 is made self-consistent with spin–orbit coupling, there is still no gap."]}, "run_times": {"this_property": ["HSE06 single point with band energies (12 atoms, 80 k-points, bands at 3 k-points): 44 s on 16 vCPUs (AMD EPYC).", "r²SCAN+SOC single point with band energies (12 atoms, 120 k-points, with a search for the band edges over many further k-points): 20 s on 16 vCPUs (AMD EPYC).", "HSE06+SOC single point with band energies (12 atoms, 80 k-points, bands at 2 k-points): 3.7 min on 32 vCPUs (AMD EPYC).", "Together these used 2.3 vCPU-hours."]}}